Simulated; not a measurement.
{"material": "Ir(111) on PbF₂(111) (fluorite structure)", "family": "metal films on oxides and halides", "design": {"metal": "Ir(111)", "substrate": "PbF2(111)"}, "interface": "Ir(111) on PbF₂(111) (fluorite structure)", "metal_structure": "fcc", "model": "A clean film on a clean face, at 0 K. It is strained to a common cell with at least six of its atoms to a layer, and never to a smaller one or a multiple of that, even where the two lattices match, so it usually meets the face at many different sites. The work of adhesion is the work to part them, or twice the metal's surface energy if that is less. The contact angle follows from it by the Young–Dupré equation.", "method": "r²SCAN+rVV10 with PAW at 450 eV, in the DFT code. The learned potential PET-MAD searched for the face's reconstruction and the film's placing, and DFT relaxed the lowest that it found, with the ceramic's lower half held and the film's outer layers rigid. There is no dipole correction. Each material's crystal and surface energy, and an insulator's band edges, were calculated once beforehand, and aren't among this design's timed runs.", "check_against_measurements": {"summary": "The work of adhesion was compared with published wetting, mostly read at second hand (Harding 1970, Ogino 1973, Li 1992, Gladkikh 2015, and others). Nearly all is of liquid drops, whose works were divided by 0.78, the median ratio of the liquids' measured tensions to the calculated surface energies. On 46 pairs, changes were 0.73 J/m² off, against 0.84 for predicting none, but changes of substrate alone were no better than predicting none, and Fe, Co and Ni on silica came out about 1 J/m² too low. So the least change is supported only for a change of metal. A single contact angle, fitted to all pairs, does better, at 0.60. Pairs that reacted in the laboratory were left out, though some are allowed here, such as Ti on MgO. The angle was not scored, and the height and the barrier are unchecked. Three pairs that were found later, on Y₂O₃ and BaTiO₃, were missed by 0.4 to 0.6 J/m², and leave those figures nearly as they are. Only 16 of the listed crystals were compared, so the rest are unchecked, as are films of Sb, Bi and compounds.", "properties": {"work of adhesion": {"bar": "missed, with an error in a change of 0.73 J/m² where at most 0.45 was allowed, and 73% of signs right where 80% were needed", "least_change_taken_as_resolved": "0.8 J/m²"}}, "failed": {"a work of adhesion's change between two substrates": "an error in a change of 0.68 J/m², against a bar of 0.45 and 0.60 for predicting no change"}}, "warnings": ["There is no spin–orbit coupling, which weakens the bonds of metallic bismuth, and lowers the conduction edge of a compound of lead or bismuth."], "work_of_adhesion_J_per_m2": 0.86, "work_to_part_J_per_m2": 0.86, "work_to_part_before_sides_relax_J_per_m2": 1.09, "work_to_part_by_PET_MAD_J_per_m2": 0.38, "given_back_as_sides_relax_J_per_m2": {"film": 0.03, "ceramic": 0.2}, "contact_angle_degrees": 135, "metal_surface_energy_J_per_m2": 2.91, "ceramic_surface_energy_mean_of_both_faces_J_per_m2": 0.38, "first_layer_above_highest_ceramic_atom_angstrom": 2.11, "first_layer_to_nearest_ceramic_atom": {"Ir–F": {"least_angstrom": 2.14, "mean_angstrom": 2.97, "film_atoms": 7, "film_atoms_near_the_least": 2, "near_means_within_angstrom": 0.35}, "Ir–Pb": {"least_angstrom": 3.03, "mean_angstrom": 3.4, "film_atoms": 7, "film_atoms_near_the_least": 3, "near_means_within_angstrom": 0.35}}, "in_the_top_angstrom_of_a_cell_of_the_bare_face": "1 F and 1 Pb", "area_angstrom2": 45.1, "film_principal_strains": [0.0058, 0.0057], "angle_as_laid_between_film_shortest_in_plane_bond_and_face_shortest_repeat_degrees": 10.9, "k_mesh": [4, 4, 1], "electron_barrier_with_HSE06_edges_eV": 2.94, "ceramic_HSE06_gap_on_its_mesh_eV": 5.75, "barrier_range_over_the_middle_atoms_eV": 0.26, "barrier_definition": "The bulk's HSE06 conduction edge, lined up on the electrostatic potential at the slab's middle atoms, less the slab's r²SCAN+rVV10 Fermi level. The range is the span of those atoms' line-ups. That span is between single sites of a thin, relaxed slab, and isn't the mean's error. In 173 test designs the innermost atoms alone moved the mean by at most about 0.25 eV.", "bulk_HSE06_and_r2SCAN_edges_seconds_on_16_CPUs": 18, "crystals": ["PbF₂ is indexed in Fm-3m, with a = 5.891 Å, as DFT relaxed it. It started from the Crystallography Open Database's entry 9014557, which PET-MAD relaxed first."], "structure_relaxed_by_PET_MAD": {"cell_angstrom": [[-6.248, 3.607, 0.0], [-6.248, -3.607, 0.0], [0.0, 0.0, 28.2]], "elements": ["F", "F", "F", "Pb", "Pb", "Pb", "F", "F", "F", "F", "F", "F", "Pb", "Pb", "Pb", "F", "F", "F", "F", "F", "F", "Pb", "Pb", "Pb", "F", "F", "F", "Ir", "Ir", "Ir", "Ir", "Ir", "Ir", "Ir", "Ir", "Ir", "Ir", "Ir", "Ir", "Ir", "Ir", "Ir", "Ir", "Ir", "Ir", "Ir", "Ir", "Ir", "Ir", "Ir", "Ir", "Ir", "Ir", "Ir", "Ir"], "positions_angstrom": [[-4.167, 2.404, 5.5], [-6.25, -1.204, 5.5], [-8.332, 2.404, 5.5], [-6.252, 1.2, 6.155], [-2.087, 1.2, 6.155], [-10.418, 1.2, 6.155], [-8.332, -0.001, 7.05], [-4.167, -0.001, 7.05], [-6.249, 3.606, 7.05], [-6.25, 1.201, 8.611], [-2.085, 1.201, 8.611], [-10.416, 1.201, 8.611], [-8.331, -0.0, 9.525], [-4.165, -0.0, 9.525], [0.0, 0.0, 9.525], [-4.222, 2.398, 10.389], [-6.212, -1.162, 10.411], [-8.314, 2.374, 10.469], [-8.34, -0.215, 12.044], [-4.128, -0.045, 12.14], [-6.32, 3.757, 12.104], [-4.254, 2.4, 12.882], [-6.299, -1.124, 12.979], [-2.048, -1.087, 13.038], [-6.349, 1.2, 13.068], [-2.26, 1.41, 13.906], [-10.022, 0.992, 13.933], [-14.196, -0.857, 16.144], [-11.557, -1.381, 16.12], [-15.089, 1.711, 16.079], [-12.427, 1.21, 16.157], [-16.018, -2.892, 16.087], [-19.551, 0.188, 16.14], [-16.911, -0.32, 16.155], [-15.406, 0.188, 18.324], [-12.725, -0.336, 18.341], [-10.027, -0.85, 18.244], [-13.62, 2.248, 18.318], [-17.192, -1.882, 18.332], [-14.529, -2.395, 18.307], [-18.082, 0.702, 18.344], [-16.598, 1.215, 20.486], [-13.92, 0.7, 20.486], [-11.242, 0.184, 20.486], [-8.564, -0.331, 20.486], [-18.383, -0.846, 20.486], [-15.705, -1.362, 20.486], [-13.027, -1.877, 20.486], [-14.217, -0.846, 22.7], [-11.54, -1.362, 22.7], [-15.11, 1.73, 22.7], [-12.432, 1.215, 22.7], [-16.003, -2.908, 22.7], [-19.573, 0.184, 22.7], [-16.895, -0.331, 22.7]]}, "structure_relaxed_by_DFT": {"cell_angstrom": [[-6.248, 3.607, 0.0], [-6.248, -3.607, 0.0], [0.0, 0.0, 28.2]], "elements": ["F", "F", "F", "Pb", "Pb", "Pb", "F", "F", "F", "F", "F", "F", "Pb", "Pb", "Pb", "F", "F", "F", "F", "F", "F", "Pb", "Pb", "Pb", "F", "F", "F", "Ir", "Ir", "Ir", "Ir", "Ir", "Ir", "Ir", "Ir", "Ir", "Ir", "Ir", "Ir", "Ir", "Ir", "Ir", "Ir", "Ir", "Ir", "Ir", "Ir", "Ir", "Ir", "Ir", "Ir", "Ir", "Ir", "Ir", "Ir"], "positions_angstrom": [[-4.167, 2.404, 5.5], [-6.25, -1.204, 5.5], [-8.332, 2.404, 5.5], [-6.252, 1.2, 6.155], [-2.087, 1.2, 6.155], [-10.418, 1.2, 6.155], [-8.332, -0.001, 7.05], [-4.167, -0.001, 7.05], [-6.249, 3.606, 7.05], [-6.25, 1.201, 8.611], [-2.085, 1.201, 8.611], [-10.416, 1.201, 8.611], [-8.331, 0.0, 9.525], [-4.165, 0.0, 9.525], [0.0, 0.0, 9.525], [-4.158, 2.409, 10.355], [-6.248, -1.224, 10.356], [-8.355, 2.436, 10.387], [-8.465, -0.179, 12.02], [-4.014, -0.181, 12.147], [-6.236, 3.872, 12.119], [-4.316, 2.341, 12.82], [-6.312, -1.018, 12.828], [-1.954, -1.208, 12.853], [-6.274, 1.203, 11.907], [-2.217, 1.359, 13.695], [-10.023, 0.961, 13.738], [-14.04, -0.998, 15.848], [-11.404, -1.509, 15.832], [-14.931, 1.57, 15.812], [-12.277, 1.064, 15.884], [-15.865, -3.013, 15.817], [-19.394, 0.056, 15.842], [-16.762, -0.452, 15.876], [-15.247, 0.051, 18.005], [-12.568, -0.473, 18.031], [-9.883, -0.983, 17.966], [-13.475, 2.109, 18.008], [-17.031, -2.014, 18.032], [-14.375, -2.54, 18.005], [-17.928, 0.562, 18.039], [-16.442, 1.074, 20.188], [-13.765, 0.558, 20.188], [-11.087, 0.043, 20.188], [-8.409, -0.472, 20.188], [-18.228, -0.988, 20.188], [-15.55, -1.503, 20.188], [-12.872, -2.018, 20.188], [-14.062, -0.988, 22.402], [-11.384, -1.503, 22.402], [-14.955, 1.589, 22.402], [-12.277, 1.074, 22.402], [-15.847, -3.049, 22.402], [-19.418, 0.043, 22.402], [-16.74, -0.472, 22.402]]}, "notes_on_the_results": {"warnings": ["The ceramic itself would cleave for less than the work of adhesion, at 0.75 J/m²."]}, "run_times": ["search of a film's placings with PET-MAD (55 atoms): 58 s on 16 vCPUs (AMD EPYC).", "r²SCAN+rVV10 relaxation of a slab, 5 runs (27 to 55 atoms): 32 to 372 s each on 16 vCPUs (AMD EPYC, Intel Xeon).", "r²SCAN+rVV10 levels of a slab (55 atoms): 104 s on 16 vCPUs (AMD EPYC)."]}